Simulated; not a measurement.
{"series": "Capture at the (0/-1) level of interstitials in Hf₀.₅Zr₀.₅O₂ in hafnia's polar orthorhombic form, with Hf and Zr in alternate (001) planes", "what_changes": "the atom that is put in", "about": "These values are gathered from the members' own records, and the series may have further members that aren't given here. A pair of members is compared in the methods that have both. The methods disagree on it if two put it in opposite orders, each by more than any stated margin, and it's otherwise too close to tell if one is within that margin. Signs are counted likewise. A percentage is null where the mean size is within the margin. Agreement between methods doesn't show that they're right.", "quantities": [{"quantity": "the level above the valence band, in eV", "methods_and_checks": ["DFT, in supercells of 120 to 224 sites, with the screened hybrid HSE06, r²SCAN with 1/ε∞ of exact exchange (DD-r²SCAN), the middle-range hybrid HISS and plain r²SCAN. Each has its own band edges and its own curves, along the line between the two charges' minima. A small v is a vacancy. HSE06's levels passed their lab check, missing 55 measured ones, mostly in Si, Ge and GaN, by 0.13 eV on average (10% of the gap), while HISS's and r²SCAN's failed it. HSE06's differences within a host missed by 0.14 eV, nearly their own mean size, its only three in oxides were about 0.4 eV too shallow, and no gate oxide or silicon nitride was checked."], "members": [{"member": "H_i", "note": "0 is never the stable charge. Its own record has further notes.", "HSE06": 2.76, "DD-r²SCAN": 3.1, "HISS": 3.33, "r²SCAN": 1.99}, {"member": "N_i", "note": "Its own record has further notes.", "HSE06": 2.67, "DD-r²SCAN": 3.07, "HISS": 3.31, "r²SCAN": 1.87}, {"member": "O_i", "note": "-1 is never the stable charge. Its own record has further notes.", "HSE06": 2.89, "DD-r²SCAN": 3.11, "HISS": 3.56, "r²SCAN": 1.85}], "agreement": {"margin": 0.03, "all methods": {"on_each_member's_sign": {"agree": 3, "disagree": 0}, "on_each_pair's_order": {"agree": 0, "disagree": 1, "too_close_to_tell": 2}}, "DD-r²SCAN against HSE06": {"on_each_member's_sign": {"agree": 3, "disagree": 0}, "on_each_pair's_order": {"agree": 1, "disagree": 0, "too_close_to_tell": 2}, "mean_difference": 0.32, "mean_absolute_difference_as_percent_of_the_mean_size": 11.5, "mean_absolute_difference_in_changes_between_members_as_percent_of_their_mean_size": 81.8}, "HISS against HSE06": {"on_each_member's_sign": {"agree": 3, "disagree": 0}, "on_each_pair's_order": {"agree": 2, "disagree": 0, "too_close_to_tell": 1}, "mean_difference": 0.627, "mean_absolute_difference_as_percent_of_the_mean_size": 22.6, "mean_absolute_difference_in_changes_between_members_as_percent_of_their_mean_size": 45.5}, "r²SCAN against HSE06": {"on_each_member's_sign": {"agree": 3, "disagree": 0}, "on_each_pair's_order": {"agree": 1, "disagree": 1, "too_close_to_tell": 1}, "mean_difference": -0.87, "mean_absolute_difference_as_percent_of_the_mean_size": 31.4, "mean_absolute_difference_in_changes_between_members_as_percent_of_their_mean_size": 122.7}}}, {"quantity": "the mean of the two charges' relaxation energies, in eV", "methods_and_checks": ["DFT, in supercells of 120 to 224 sites, with the screened hybrid HSE06, r²SCAN with 1/ε∞ of exact exchange (DD-r²SCAN), the middle-range hybrid HISS and plain r²SCAN. Each has its own band edges and its own curves, along the line between the two charges' minima. A small v is a vacancy. These missed their lab check: 20 in HSE06, mostly in GaN, were too large by 0.17 eV on average (53% of their mean), as an offset and not a factor, though changes within a host were good to 28%."], "members": [{"member": "H_i", "note": "0 is never the stable charge. Its own record has further notes.", "HSE06": 2.63, "DD-r²SCAN": 2.74, "HISS": 2.97}, {"member": "N_i", "note": "Its own record has further notes.", "HSE06": 1.71, "DD-r²SCAN": 1.77, "HISS": 1.87, "r²SCAN": 1.56}, {"member": "O_i", "note": "-1 is never the stable charge. Its own record has further notes. HSE06's, DD-r²SCAN's, HISS's and r²SCAN's rest on an extended curve.", "HSE06": 3.41, "DD-r²SCAN": 3.51, "HISS": 3.94, "r²SCAN": 2.82}], "agreement": {"margin": 0.03, "all methods": {"on_each_member's_sign": {"agree": 3, "disagree": 0}, "on_each_pair's_order": {"agree": 3, "disagree": 0}}, "DD-r²SCAN against HSE06": {"on_each_member's_sign": {"agree": 3, "disagree": 0}, "on_each_pair's_order": {"agree": 3, "disagree": 0}, "mean_difference": 0.09, "mean_absolute_difference_as_percent_of_the_mean_size": 3.5, "mean_absolute_difference_in_changes_between_members_as_percent_of_their_mean_size": 2.9}, "HISS against HSE06": {"on_each_member's_sign": {"agree": 3, "disagree": 0}, "on_each_pair's_order": {"agree": 3, "disagree": 0}, "mean_difference": 0.343, "mean_absolute_difference_as_percent_of_the_mean_size": 13.3, "mean_absolute_difference_in_changes_between_members_as_percent_of_their_mean_size": 21.8}, "r²SCAN against HSE06": {"on_each_member's_sign": {"agree": 2, "disagree": 0}, "on_each_pair's_order": {"agree": 1, "disagree": 0}, "mean_difference": -0.37, "mean_absolute_difference_as_percent_of_the_mean_size": 14.5, "mean_absolute_difference_in_changes_between_members_as_percent_of_their_mean_size": 25.9}}}, {"quantity": "the classical barrier to capturing a hole, in eV, where the level is in the gap and the curves give one under 2.5", "methods_and_checks": ["DFT, in supercells of 120 to 224 sites, with the screened hybrid HSE06, r²SCAN with 1/ε∞ of exact exchange (DD-r²SCAN), the middle-range hybrid HISS and plain r²SCAN. Each has its own band edges and its own curves, along the line between the two charges' minima. A small v is a vacancy. These missed their lab check: half of 16 in HSE06 were 0.12 to 2.3 eV where the measured activation energy is under 0.09, so a high one doesn't show that the real capture is slow."], "members": [{"member": "H_i", "note": "0 is never the stable charge. Its own record has further notes."}, {"member": "N_i", "note": "Its own record has further notes. r²SCAN's rests on an extended curve.", "r²SCAN": 0.04}, {"member": "O_i", "note": "-1 is never the stable charge. Its own record has further notes.", "HSE06": 0.0, "DD-r²SCAN": 0.01, "HISS": 0.0, "r²SCAN": 0.02}]}]}